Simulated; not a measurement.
{"formula": "Se", "space_group": "P3_121", "property": "doping limits", "method": {"name": "r²SCAN+rVV10 supercells of the charged native defects, at one k-point, corrected for their size, and set against HSE06's band edges", "program": "VASP 6.6.1, with our DFT code for the band edges and the permittivity, and pydefect 0.10.1 for the correction", "known_error": "Where two crystals' limits differed by 0.75 eV or more, the one with the lower value had reached the higher measured carrier density in 26 of 26 p-type pairs, mostly against three oxides, and 36 of 47 n-type ones, and in wide gaps the limits can be too hopeful by 0.7 eV or more."}, "notes": ["A limit is the Fermi level at which the first of these native defects costs nothing, and says nothing of whether a dopant dissolves or is shallow."], "caution": "The crystal's structure or ground state is in some doubt; see the notes after the results.", "structure": {"cell": {"a": 4.299, "c": 5.036}, "sites": [["Se", "3a", 0.2282, 0, "1/3"]], "relaxed_in": "r²SCAN+rVV10", "starting_structure": "a measured one from the Crystallography Open Database"}, "values": {"host_band_gap_eV": 1.57, "p_type_limit_above_valence_band_eV": -0.62, "n_type_limit_below_conduction_band_eV": null, "growth_for_these_limits": "that of the element itself"}, "ground_state": {"method": "r²SCAN+rVV10", "program": "our DFT code", "energy_above_hull_meV_per_atom": 0, "magnetic_order": "none"}, "notes_on_the_results": {"notes": ["The limits are from vacancies of Se; interstitial Se. Net charges are in brackets, with any spin. The elements' usual charges are no guide here, so each is taken with its electrons paired at growing charges of both signs, up to one that is too great for it, and beyond 4 only as far as its ions' full charges lead. Unpaired electrons are tried where one of those states has a level for them. A listed state needn't be the defect's stable one anywhere in the gap, and at a high charge may include carriers that the host traps beside it. A defect that rebuilds its bonds in a way that wasn't calculated may cost less, which would make a limit too hopeful. The supercell has 54 atoms, and its images lie 12.5 Å apart. There, at one mean-value k-point, away from Γ, VASP relaxed 24 defect structures with PBEsol, and then, with r²SCAN+rVV10, each defect's best at each charge that it held. A relaxation stops, often at its first step in the second functional, once it is predicted to gain under 4 meV more in the first or 8 meV in the second, and that gain is counted. One that runs out of steps may have up to 50 meV left. The size correction (after Kumagai and Oba) uses a static permittivity of 9.9 to 15.6 by axis.", "Aligned by the mean electrostatic potential, HSE06's valence-band top lies 0.20 eV below r²SCAN+rVV10's, and its conduction-band bottom 0.31 eV above r²SCAN+rVV10's, whose gap is 1.06 eV with the supercell's settings.", "p-type limit: −0.62 eV, counted from the valence-band top into the gap, and so inside the band. Only with the Fermi level there would the Se vacancy (2+) cost nothing. This is with a chemical potential, counted from the element at 0 K, of 0.00 eV for Se, in equilibrium with elemental Se.", "In that growth, with the Fermi level at the valence-band top, the formation energies, in the order in which the donors would pin it, are 1.24 eV for the Se vacancy (2+), 1.73 eV for interstitial Se (2+), 1.16 eV for the Se vacancy (+, spin 1/2) and 1.54 eV for interstitial Se (+, spin 1/2). Where a defect costs more at a greater charge, by these energies it never takes that charge with the Fermi level in the gap. Around the Se vacancy (2+), its 2 nearest Se (at first 2.39 Å away) move about 0.7 Å outwards.", "n-type limit: not settled, since the whole cell rearranged around the Se vacancy (4−), which might pin first. The structures that did settle put it at 0.11 eV or more, counted from the conduction-band bottom into the gap. With the Fermi level at that value, the Se vacancy (2−) costs nothing. This is in the same growth.", "In that growth, with the Fermi level at the conduction-band bottom, the formation energies, in the order in which the acceptors would pin it, are −0.22 eV for the Se vacancy (2−), 0.31 eV for the Se vacancy (−, spin 1/2), 1.66 eV for interstitial Se (2−) and 1.80 eV for interstitial Se (−, spin 1/2). For interstitial Se (4−) there is only a rough estimate from PBEsol, by which it would pin the Fermi level later. Around the Se vacancy (2−), its 2 nearest Se (at first 2.39 Å away) move by 0.4 to 0.8 Å inwards.", "The Se vacancy (4+), the Se vacancy (3+), interstitial Se (4+) and interstitial Se (3+) are left out, since each doesn't hold that charge here, and takes electrons from the valence band or from distant atoms. Whether a defect holds a charge was tested only in PBEsol or r²SCAN, so a state that is left out might be held with the Fermi level between r²SCAN's band edge and HSE06's. The p-type limit lies beyond r²SCAN's own band edge, so such a state could pin the Fermi level sooner.", "The remaining notes are on the crystal's structure and ground state.", "At its size, the gap in r²SCAN+rVV10 is typically 20 to 40% too narrow, by our tests, and can be under half the real one."]}, "run_times": {"this_property": ["Our DFT code, r²SCAN single point, 2 runs (3 atoms): 6 s (135 k-points) and 7 s (486 k-points) on 4 vCPUs (AMD EPYC).", "Our DFT code, r²SCAN single point with band energies, 6 runs (3 atoms): from 5 s (135 k-points, bands at 32 k-points) to 8 s (135 k-points, bands at 106 k-points) on 4 vCPUs (AMD EPYC), summing to 39 s.", "Our DFT code, HSE06 single point with band energies (3 atoms, 243 k-points, bands at 5 k-points): 43 s on 16 vCPUs (AMD EPYC).", "Our DFT code, r²SCAN DFPT Γ-point phonons, permittivity and Born charges with their ground state (3 atoms, 288 k-points, 12×12×12 k-mesh for the density and further k-points of its own for the field's response): 79 s on 4 vCPUs (AMD EPYC).", "pydefect, finite-size charge corrections, 32 runs: 1 to 3 s each on 4 vCPUs, summing to 77 s.", "Its runs, timed or not, include those on the perfect crystal, and any on an element, but not those behind its hull of competing phases."]}}